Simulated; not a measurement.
{"formula": "La4InSbS9", "space_group": "P4_12_12", "property": "formation and cohesive energy", "units": {"formation energy": "eV per atom", "cohesive energy": "eV per atom"}, "notes": ["These energies are for 0 K, without zero-point motion, and without spin–orbit coupling unless their method names it.", "The starting structure is a measured one from the Crystallography Open Database, with 120 atoms in the primitive cell.", "A method without structure_from relaxed the crystal itself. Its time sums all of its runs on this crystal, with any search of magnetic orders. A method with structure_from starts from that ground state, whose runs its time leaves out, and so does one with relaxed_again_from, which then relaxes the crystal by its own method. Runs on elements and free atoms, which many crystals share, are mostly left out too. Machines differ, so like runs' times can differ severalfold. K-points are counted before symmetry."], "calculated": {"the local density approximation": [{"method": "LDA", "program": "our DFT code", "notes": ["Its PAW files were made for PBE, and in tests two programs' LDA formation energies typically differed by 0.01 eV per atom, and by 0.02 in oxides."], "values": {"formation energy": -1.674}, "vCPU_hours": 6.5, "longest_run": "Our DFT code, LDA single point with band energies (120 atoms, 9 k-points, bands at 20 k-points): 7.9 min on 16 vCPUs (AMD EPYC)"}], "GGAs": [{"method": "BLYP", "program": "our DFT code", "values": {"formation energy": -1.673}, "vCPU_hours": 6.8, "longest_run": "Our DFT code, BLYP relaxation (120 atoms, 9 k-points, 9 steps): 9.3 min on 16 vCPUs (Intel Xeon)"}, {"method": "PBE", "program": "our DFT code", "values": {"formation energy": -1.624}, "vCPU_hours": 3.9, "longest_run": "Our DFT code, PBE single point (120 atoms, 9 k-points, spin-polarised): 3.8 min on 16 vCPUs (AMD EPYC)"}, {"method": "PBEsol", "program": "our DFT code", "values": {"formation energy": -1.647}, "vCPU_hours": 5.5, "longest_run": "Our DFT code, PBEsol single point with band energies (120 atoms, 9 k-points, bands at 13 k-points): 4.8 min on 16 vCPUs (AMD EPYC)"}, {"method": "revPBE", "program": "our DFT code", "values": {"formation energy": -1.565}, "vCPU_hours": 5.4, "longest_run": "Our DFT code, revPBE relaxation (120 atoms, 9 k-points, 7 steps): 8.0 min on 16 vCPUs (Intel Xeon)"}, {"method": "RPBE", "program": "our DFT code", "values": {"formation energy": -1.56}, "vCPU_hours": 4.9, "longest_run": "Our DFT code, RPBE single point (120 atoms, 16 k-points): 5.0 min on 16 vCPUs (Intel Xeon)"}], "GGAs with dispersion forces": [{"method": "PBE+D3", "program": "our DFT code", "values": {"formation energy": -1.7}, "vCPU_hours": 5.8, "longest_run": "Our DFT code, PBE+D3 single point with band energies (120 atoms, 9 k-points, bands at 13 k-points): 5.1 min on 16 vCPUs (AMD EPYC)"}, {"method": "revPBE+D3", "program": "our DFT code", "values": {"formation energy": -1.737}, "vCPU_hours": 7.6, "longest_run": "Our DFT code, revPBE+D3 relaxation (120 atoms, 9 k-points, 9 steps): 7.5 min on 16 vCPUs (Intel Xeon)"}], "meta-GGAs": [{"method": "r²SCAN", "program": "our DFT code", "values": {"formation energy": -1.88, "cohesive energy": 5.03}, "vCPU_hours": 6.5, "longest_run": "Our DFT code, r²SCAN single point with band energies (120 atoms, 9 k-points, bands at 17 k-points): 9.7 min on 16 vCPUs (Intel Xeon)"}, {"method": "r²SCAN+D3", "program": "our DFT code", "values": {"formation energy": -1.906}, "vCPU_hours": 7.9, "longest_run": "Our DFT code, r²SCAN+D3 single point with band energies (120 atoms, 9 k-points, bands at 13 k-points): 8.6 min on 16 vCPUs (Intel Xeon)"}, {"method": "r²SCAN+D4", "program": "our DFT code", "values": {"formation energy": -1.904}, "vCPU_hours": 8.2, "longest_run": "Our DFT code, r²SCAN+D4 single point with band energies (120 atoms, 9 k-points, bands at 12 k-points): 7.5 min on 16 vCPUs (Intel Xeon)"}, {"method": "r²SCAN+rVV10", "program": "our DFT code", "values": {"formation energy": -1.896, "cohesive energy": 5.23}, "vCPU_hours": 10, "longest_run": "Our DFT code, r²SCAN+rVV10 single point with band energies (120 atoms, 9 k-points, bands at 13 k-points): 14 min on 16 vCPUs (Intel Xeon)"}, {"method": "r²SCAN+rVV10, corrected for spin–orbit coupling", "program": "our DFT code", "structure_from": "r²SCAN+rVV10", "spin_orbit_shift_from": {"formation energy": "r²SCAN+rVV10+SOC in our DFT code"}, "values": {"formation energy": -1.895}, "vCPU_hours": 6.7, "longest_run": "Our DFT code, r²SCAN+rVV10+SOC single point with band energies (120 atoms, 4 k-points, bands at 11 k-points): 25 min on 16 vCPUs (Intel Xeon)"}, {"method": "r²SCAN, corrected for spin–orbit coupling", "program": "our DFT code", "structure_from": "r²SCAN", "spin_orbit_shift_from": {"formation energy": "r²SCAN+SOC in our DFT code"}, "values": {"formation energy": -1.879}, "vCPU_hours": 3.4, "longest_run": "Our DFT code, r²SCAN+SOC single point with band energies (120 atoms, 4 k-points, bands at 10 k-points): 13 min on 16 vCPUs (AMD EPYC)"}], "hybrid functionals": [{"method": "HSE06", "program": "our DFT code", "values": {"formation energy": -1.805}, "vCPU_hours": 13, "longest_run": "Our DFT code, HSE06 single point with band energies (120 atoms, 4 k-points, bands at 1 k-point): 6.1 min on 32 vCPUs (Intel Xeon)"}, {"method": "HSE06+D3", "program": "our DFT code", "values": {"formation energy": -1.887}, "vCPU_hours": 17, "longest_run": "Our DFT code, HSE06 single point with band energies (120 atoms, 4 k-points, bands at 2 k-points): 14 min on 32 vCPUs (Intel Xeon)"}, {"method": "HSEsol", "program": "our DFT code", "values": {"formation energy": -1.829}, "vCPU_hours": 161, "longest_run": "Our DFT code, HSEsol relaxation (120 atoms, 2 k-points, 8 steps): 3.6 h on 32 vCPUs (AMD EPYC)"}, {"method": "PBE0", "program": "our DFT code", "values": {"formation energy": -1.834}, "vCPU_hours": 9.1, "longest_run": "Our DFT code, PBE0 relaxation (120 atoms, 2 k-points, 5 steps): 5.9 min on 32 vCPUs (Intel Xeon)"}, {"method": "r²SCAN0", "program": "our DFT code", "values": {"formation energy": -1.997}, "vCPU_hours": 9.9, "longest_run": "Our DFT code, r²SCAN single point with band energies (120 atoms, 9 k-points, bands at 12 k-points): 6.7 min on 16 vCPUs (Intel Xeon)"}, {"method": "r²SCANh", "program": "our DFT code", "values": {"formation energy": -1.928}, "vCPU_hours": 13, "longest_run": "Our DFT code, r²SCAN single point with band energies (120 atoms, 9 k-points, bands at 17 k-points): 9.3 min on 16 vCPUs (Intel Xeon)"}, {"method": "HSE06, corrected for spin–orbit coupling", "program": "our DFT code", "structure_from": "HSE06", "spin_orbit_shift_from": {"formation energy": "r²SCAN+SOC in our DFT code"}, "values": {"formation energy": -1.804}, "vCPU_hours": 36, "longest_run": "Our DFT code, HSE06+SOC single point with band energies (120 atoms, 4 k-points, bands at 1 k-point): 60 min on 32 vCPUs (Intel Xeon)"}]}, "without_a_value": [{"methods": ["SCAN in VASP", "AM05 in VASP", "BEEF-vdW in VASP", "vdW-DF2 in VASP", "rev-vdW-DF2 in VASP", "optB86b-vdW in VASP", "optB88-vdW in VASP", "vdW-DF-cx in VASP", "vdW-DF3-opt2 in VASP", "rVV10 in VASP", "LAK in VASP", "PBEsol in VASP", "r²SCAN in VASP", "r²SCAN in ABINIT", "PBE in VASP", "revTPSS in VASP", "MS2 in VASP"], "why": "It gave no result. It was stopped before it finished."}, {"methods": ["B3LYP in our DFT code"], "why": "It ran, and gave no value of this that we count. Its report says: Elemental Sb couldn't be calculated in B3LYP, so there is no formation energy."}, {"methods": ["HSE06 in VASP"], "why": "Our set-up doesn't run it: That cell is over our size limit for HSE06, which counts the cell's volume and its electrons."}, {"methods": ["r²SCAN-L in VASP"], "why": "Our set-up doesn't run it."}, {"methods": ["OFR2 in VASP"], "why": "Our set-up doesn't run it."}], "notes_on_the_results": {"notes_on_several_methods": [{"methods": ["PBE+D3", "revPBE+D3", "r²SCAN+D3", "r²SCAN+D4", "HSE06+D3"], "note": "Its formation energy is from double hcp La (space group P6_3/mmc), fcc In (space group Fm-3m, not its usual form), rhombohedral Sb (space group R-3m) and orthorhombic S₈ (space group Fddd)."}]}}